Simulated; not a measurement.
{"formula": "SrTiSiO5", "space_group": "C2/c", "property": "point defect", "of": {"defect": "Li on Sr's site"}, "method": {"name": "r²SCAN supercell at one k-point, searched from several starting structures in PBEsol, corrected for its size, and set against HSE06's band edges", "program": "VASP 6.6.1, with our DFT code for the band edges and the permittivity, and pydefect 0.10.1 for the correction", "known_error": "Twenty-four acceptors' levels were 0.26 eV from measured ones on average, and mostly too deep, and localised holes were up to 0.8 eV too deep; formation energies were 0.5 eV off for Schottky and Frenkel pairs, nearly all in halides, and a like calculation of neutral oxygen vacancies was 0.8 eV off."}, "notes": ["Charges from +3 to −1 were calculated, in a supercell of 80 atoms whose images lie 10.0 Å apart. There, at one mean-value k-point, away from Γ, VASP relaxed 17 defect structures with PBEsol, and then, with r²SCAN, the best at each charge that the defect held. A relaxation stops, often at its first step in the second functional, once it is predicted to gain under 4 meV more in the first or 8 meV in the second, and that gain is counted. One that runs out of steps may have up to 50 meV left. The size correction (after Kumagai and Oba) uses a static permittivity of 15 to over 200 by axis.", "Its structure at a charge of +1 isn't described here, and may differ by bonds that are broken or made. Only the nearest neighbours are listed, so longer bonds may be left out. In such a compound of Ti, HSE06's gap may be too wide as well as too narrow, and the levels' depths err with it. The edges' error also passes into the formation energies of charged states, and of those with a shallow or localised carrier.", "The remaining notes are on the crystal's structure and ground state.", "In a wide-gap oxide of Ti, V, Nb, Ta, Mo or W, the gap in r²SCAN is typically 0 to 15% below the measured edge of absorption, by our tests."], "caution": "Some of these results are doubtful; see the notes after them.", "structure": {"cell": {"a": 6.701, "b": 8.917, "c": 7.115, "beta": 113.64}, "sites": [["Sr", "4e", 0, 0.3314, 0.25], ["Ti", "4a", 0, 0, 0], ["Si", "4e", 0, 0.6858, 0.25], ["O", "4e", 0, 0.0611, 0.25], ["O", "8f", 0.0929, 0.2091, 0.6133], ["O", "8f", 0.1892, 0.4262, 0.9047]], "relaxed_in": "r²SCAN", "starting_structure": "a calculated one from the Alexandria database"}, "values": {"host_band_gap_eV": 4.52, "stable_charges": null, "transition_levels": [{"charges": "+2/+1", "above_valence_band_eV": null, "below_conduction_band_eV": null}, {"charges": "+1/0", "above_valence_band_eV": null, "below_conduction_band_eV": null}, {"charges": "0/-1", "above_valence_band_eV": null, "below_conduction_band_eV": null}], "formation_energy_with_fermi_level_at_valence_band_top_eV": {"+2": 0.7, "+1": null, "0": null, "-1": 3.23}, "formation_energy_with_fermi_level_in_mid_gap_eV": 0.97, "growth_for_these_energies": {"favours_the_defect": "most", "chemical_potentials_from_elements_at_0_K_eV": {"Li": -3.11, "Sr": -6.16}, "in_equilibrium_with": ["O₂ gas at 1000 K and 1 bar", "solid SrSiO₃ from the Materials Project", "solid Li₂Si₂O₅ from the Materials Project"]}, "unpaired_electrons": {"+2": 1, "+1": 0, "0": 1, "-1": 0}}, "ground_state": {"method": "r²SCAN", "program": "our DFT code", "energy_above_hull_meV_per_atom": 4, "magnetic_order": "none"}, "notes_on_the_results": {"notes": ["Aligned by the mean electrostatic potential, HSE06's valence-band top lies 0.75 eV below r²SCAN's, and its conduction-band bottom 0.45 eV above r²SCAN's, whose gap is 3.31 eV with the supercell's settings. Unless it is said below, a deep level stays put while those edges move, so its depth changes by that edge's shift.", "At a charge of −1, it has 4 O at 2.03 to 2.43 Å, where Sr had 7 O at 2.41 to 2.64 Å (of which 3 O are now 2.96 to 3.15 Å away), and lies 0.7 Å off the site. At a charge of +2, with one unpaired electron and 63% of the atoms' spin on two O, it has 4 O at 1.99 to 2.33 Å, where Sr had 7 O at 2.41 to 2.64 Å (of which 3 O are now 2.97 to 3.19 Å away), and lies 0.8 Å off the site, and one O atom has moved 1.8 Å off its site, and two O have formed a bond of 1.41 Å. At a charge of 0 the defect has the localised hole. 68% of its orbital is on one O, with 18% in all on two more O nearby. The first O's 2 bonds to Ti, of 1.86 Å, lengthen by 0.16 Å, and its bond to Li, of 2.03 Å, lengthens by 0.01 Å.", "These energies put the crystal 4 meV per atom above its competing phases of other formulas, which is within the functional's error, so it is taken as level with them, which narrows the chemical potentials' range or fixes them.", "The following capture's numbers are only for information, and aren't settled, since the energy of one of its two charges isn't. At a charge of 0 the defect can capture an electron from the conduction-band bottom, which frees 3.49 eV. The atoms then move, by 2.5 amu^½ Å in mass-weighted distance, and give 1.46 eV to phonons, so the emission peaks at 2.03 eV. Of that relaxation, 0.41 eV is the correction for the cell's size, mostly for the ions' polarisation beyond it. The motion and its forces are only those within the cell. By the forces that set off that motion, the phonons' mean energy is 69 meV, and so the Huang–Rhys factor is 21. That makes the band 0.75 eV wide at half its height in the cold, and 0.80 eV at 300 K. The two states' parabolas cross 0.71 eV up, which is the classical barrier to capture without light. Any error in HSE06's gap passes into these energies.", "The closed shell at a charge of +1 came out unstable beside a stable open one, from whose structure it wasn't started. So a lower form or spin of it may have been missed, and its energy and levels aren't settled. A hole traps itself beside it by 1.03 eV, and in the perfect crystal by 0.89 eV, so the defect hardly binds it, and the energy and levels at a charge of 0 aren't counted.", "These numbers aren't settled, and are only for information. The charges that came out stable are +2, 0 and −1. With the Fermi level at the valence-band top, the formation energy came out at 1.56 eV at a charge of +1 and 2.20 eV at 0. A localised carrier's energy is from an orbital of the distorted cell without it, and moves with its band edge from r²SCAN to HSE06. Counted from the valence-band top, the runs put the level (+2/0) at 0.75 eV and the level (0/−1) at 1.03 eV.", "O₂ is taken as no richer than at 1000 K and 1 bar, and all else is at 0 K. With the Fermi level less than 1.29 eV below the conduction-band bottom its energy is below zero, so it would form until it had pushed the Fermi level back."]}, "run_times": {"this_property": ["Our DFT code, r²SCAN single point (16 atoms, 48 k-points): 9 s on 4 vCPUs (AMD EPYC).", "Our DFT code, HSE06 single point with band energies (16 atoms, 30 k-points, bands at 5 k-points): 71 s on 16 vCPUs (AMD EPYC).", "Our DFT code, r²SCAN single point with band energies (16 atoms, 120 k-points, bands at 4 k-points): 14 s on 4 vCPUs (AMD EPYC).", "Our DFT code, r²SCAN DFPT Γ-point phonons, permittivity and Born charges with their ground state (16 atoms, 48 k-points, further k-points of its own for the field's response): 31 s on 16 vCPUs (AMD EPYC).", "Our DFT code, r²SCAN DFPT Γ-point phonons with their ground state (16 atoms, 192 k-points): 63 s on 16 vCPUs (AMD EPYC).", "pydefect, finite-size charge corrections, 31 runs: 2 to 4 s each on 4 vCPUs (Intel Xeon), summing to 94 s.", "Its runs, timed or not, include those on the perfect crystal, and any on an element, but not those behind its hull of competing phases."]}}